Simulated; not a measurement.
{"step": "CH2C(O)CHNCH2O* + O* → CH2C(O)CHNCHO* + OH*", "face": "Cu(111)", "about": "Part of a network of reactions for the thermal atomic layer deposition of Cu on itself. The slab was cut from the crystal at rev-vdW-DF2's lattice (a = 3.608 Å), and is 6.2 Å thick, with its lowest 50% of atoms held. In rev-vdW-DF2's tests of this slab with Cl, CO and an adatom, a finer k-mesh than the energies' moved an energy of adsorption by up to 0.02 eV (1.4%), a wider cell (where the site was the same) by 0.03 eV (2.2%), and more held layers by 0.04 eV (3.0%), where the percentages are of those energies' mean size.", "method": "Plane-wave PAW DFT in our DFT code. rev-vdW-DF2 made the structures and vibrations, from starts that learned potentials proposed, and r²SCAN+rVV10, optB88-vdW and RPBE are single points on those structures. optB88-vdW is close kin to rev-vdW-DF2, so their agreement shows little, and RPBE has no dispersion, so it binds large fragments too weakly. A star marks what is adsorbed. Each fragment is alone in its cell on a clean face, where a film that grows is crowded and rough. Energies are electronic, with no zero-point energy unless they say so. The slab is Cu64, with its lowest 32 atoms held, in a cell of 0.90 nm² by 25 Å, with a dipole correction. Its k-mesh is 2×2 shifted for structures and 4×4 shifted for energies, which are extrapolated from a Gaussian smearing of 0.2 eV. Each energy had a search for lower electronic states. rev-vdW-DF2's also tested for a magnet, and the other methods have spin only where it found one. Wavenumbers are with the slab held still, so by the reduced mass the stretch of a bond to one of its atoms is too low, by up to about half where that atom is much the lighter. Reactants and products are each at their lowest found, and apart, from runs that aren't among those timed here. Atoms count as bonded within 1.22 times the sum of their covalent radii plus 0.1 Å, and hollows of different stacking aren't told apart.", "search": "The learned potential PET-MAD began 18 scans and 40 guesses with the bonds half made, and refined the lowest, which it also tried at 24 other places. Another learned potential climbed from 32 copies of the lowest tops. DFT tried 3 of the lowest paths, and a lower one may exist. Moves between sites and conformers are taken to be faster than the step. One calculator jumped between all these structures, which is the likely cause of any warning on its trajectory's energy.", "known_errors": ["Against 15 barriers of small molecules on Ru, Rh, Ir and NiAl, derived from measurements (three are those of functionals that match molecular beams, one of them RPBE), the mean absolute error was 0.41 eV (46% of the mean size) in rev-vdW-DF2, 0.50 (55%) in r²SCAN+rVV10, 0.35 (39%) in optB88-vdW and 0.16 (18%) in RPBE. On average rev-vdW-DF2 put the 7 from the gas 0.56 eV (77%) too low, the 5 splittings on the surface 0.29 eV (31%) too low and the 3 recombinations 0.28 eV (22%) too high. In rev-vdW-DF2, 29 differences between them of over 0.2 eV (0.87 on average) were 58% off, and 86% had the right sign. So rev-vdW-DF2 missed our pass mark (0.2 eV and 25%, with differences under 50% off and 85% right in sign). RPBE met it. Trends between faces are barely tested. No measured case had a halogen, a precursor or a large ligand, or was on Mo or a silicide.", "A random 162 steps were searched again on PET-MAD alone, about three times as hard and from another seed. In rev-vdW-DF2 its top was over 0.1 eV lower (about 14% of a typical barrier) in 24, and that much higher in 11. Only 10 of the lower ones were converged saddles that lead to the products, and those were at most 0.5 eV lower.", "As a test of the program alone, VASP made r²SCAN+rVV10 single points on the same structures for 1099 steps of smaller fragments without spin. Its barriers differed from our DFT code's by a mean 0.004 eV (0.6% of their mean size), and by at most 0.03."], "outcome": "The top is a saddle that was converged on DFT's forces, with a negative curvature along its mode. DFT relaxations from its two sides gave the structures before and after it. Those could stop at 0.05 eV/Å, so either may be a shelf and no true minimum.", "top_above_the_reactants_eV": {"rev-vdW-DF2": 0.84, "r²SCAN+rVV10": 0.98, "optB88-vdW": 0.88, "RPBE": 0.88, "range": "0.14 eV, 16% of their mean size (0.14 eV without RPBE)"}, "reaction_energy_eV": {"rev-vdW-DF2": -0.6, "r²SCAN+rVV10": -0.68, "optB88-vdW": -0.49, "RPBE": -0.39, "range": "0.29 eV, 54% of their mean size (0.19 eV without RPBE)", "signs": "agree"}, "rates": {"about": "By transition-state theory, at kT/h over the highest in free energy of the top and the two sides, with no tunnelling, diffusion or count of equivalent paths. Where two fragments meet, a constant is per site, and is to be multiplied by both coverages. The adsorbate's atoms vibrate harmonically on a rigid slab, with imaginary modes and those under 50 cm⁻¹ raised to that, which understates the entropy of what is loosely bound.", "°C": [200, 300, 400], "forward": {"rev-vdW-DF2_zero_point_change_to_the_top_eV": -0.17, "rev-vdW-DF2_prefactor_over_the_top_at_300_°C_per_s": "8.3e+12", "log10_rate_constant_per_s": {"rev-vdW-DF2": [5.8, 7.1, 8.0], "r²SCAN+rVV10": [4.2, 5.8, 6.9], "optB88-vdW": [5.3, 6.7, 7.7], "RPBE": [5.3, 6.7, 7.7], "range": [1.6, 1.3, 1.1], "range_without_RPBE": [1.6, 1.3, 1.1]}}, "backward": {"rev-vdW-DF2_zero_point_change_to_the_top_eV": -0.09, "rev-vdW-DF2_prefactor_over_the_top_at_300_°C_per_s": "5.2e+12", "log10_rate_constant_per_s": {"rev-vdW-DF2": [-1.6, 0.9, 2.6], "r²SCAN+rVV10": [-4.1, -1.1, 0.9], "optB88-vdW": [-0.9, 1.5, 3.1], "RPBE": [0.1, 2.3, 3.9], "range": [4.2, 3.4, 3.0], "range_without_RPBE": [3.2, 2.6, 2.2]}}}, "in_rev-vdW-DF2": {"apart": {"CH2C(O)CHNCH2O*": "O to 3 Cu; N to 1 Cu; O to 2 Cu", "O*": "O to 3 Cu", "CH2C(O)CHNCHO*": "C to 1 Cu (×2); O to 1 Cu (×2); N to 2 Cu", "OH*": "O to 3 Cu"}, "along_the_path": {"before": {"eV_against_the_top_on_the_structures_mesh": -0.73, "parting_C9–H11_Å": 1.11, "forming_H11–O13_Å": 2.58, "bonded": "O to 3 Cu (×2); N to 1 Cu; O to 2 Cu"}, "top": {"eV_against_the_top_on_the_structures_mesh": 0.0, "parting_C9–H11_Å": 1.35, "forming_H11–O13_Å": 1.26, "bonded": "O to 3 Cu (×2); N to 1 Cu; O to 1 Cu"}, "after": {"eV_against_the_top_on_the_structures_mesh": -1.06, "parting_C9–H11_Å": 3.33, "forming_H11–O13_Å": 0.97, "bonded": "O to 3 Cu (×2); N to 1 Cu; O to 1 Cu"}}, "at_the_top": {"bonds_to_the_slab_Å": {"O5–Cu(s)": [2.05, 2.06, 2.15], "N8–Cu(s)": [2.03], "O12–Cu(s)": [1.98], "O13–Cu(s)": [1.94, 1.98, 1.99]}, "own_bonds_Å": {"C1–C4": 1.36, "C4–O5": 1.35, "C4–C6": 1.45, "C6–N8": 1.3, "N8–C9": 1.42, "C9–H11": 1.35, "C9–O12": 1.34}, "bader_charge_e": -1.89, "bader_charges_e": {"C1": -0.04, "C4": 0.56, "O5": -1.15, "C6": 0.59, "N8": -1.14, "C9": 0.84, "O12": -1.07, "O13": -1.0}, "work_function_eV": {"clean": 5.02, "with_it": 4.25}, "d_band_centre_of_the_bonded_atoms_when_clean_eV": -2.44, "largest_move_of_a_slab_atom_Å": 0.13, "wavenumbers_cm-1": "1489i 55 81 103 154 181 224 236 268 303 309 356 399 411 449 557 584 618 663 683 815 867 919 958 973 1047 1153 1203 1272 1276 1314 1327 1379 1522 1559 2889 2998 3072 3169", "structure_Å": "C1 0.00 0.00 3.69; H2 -0.03 -1.07 3.47; H3 0.03 0.32 4.73; C4 0.01 0.91 2.69; O5 -0.03 0.55 1.38; C6 0.06 2.33 2.99; H7 0.12 2.59 4.06; N8 0.04 3.29 2.11; C9 0.27 4.63 2.53; H10 0.25 4.79 3.63; H11 1.57 4.72 2.15; O12 -0.32 5.60 1.82; O13 2.47 4.79 1.27; Cu(s) 1.35 1.12 -0.03; Cu(s) 0.00 -1.12 0.04; Cu(s) -1.40 1.14 -0.02; Cu(s) -0.06 3.26 0.08; Cu(s) -1.31 5.54 0.11; Cu(s) 2.56 3.29 0.04; Cu(s) 1.23 5.65 -0.03; Cu(s) 3.87 5.59 0.11"}}, "run_times": ["a search for a fragment's poses with the learned potential PET-MAD (76 atoms): 537 s on 16 vCPUs (Intel Xeon).", "a search for a step's saddles with the learned potential PET-MAD (77 atoms): 1,386 s on 16 vCPUs (Intel Xeon).", "rev-vdW-DF2 search for a saddle and its ends in our DFT code, with the learned potential PET-MAD choosing the steps (77 atoms): 678 s on 16 vCPUs (AMD EPYC).", "rev-vdW-DF2 relaxation of a slab in our DFT code (64 atoms): 33 s on 16 vCPUs (AMD EPYC).", "rev-vdW-DF2 single point on a slab in our DFT code, with a search for lower electronic states, 3 runs (64 to 77 atoms): 22 to 346 s each on 16 vCPUs (AMD EPYC).", "r²SCAN+rVV10 single point on a slab in our DFT code, with a search for lower electronic states, 2 runs (64 to 77 atoms): 210 to 603 s each on 16 vCPUs (AMD EPYC, Intel Xeon).", "optB88-vdW single point on a slab in our DFT code, with a search for lower electronic states, 2 runs (64 to 77 atoms): 73 to 467 s each on 16 vCPUs (Intel Xeon).", "RPBE single point on a slab in our DFT code, with a search for lower electronic states, 2 runs (64 to 77 atoms): 50 to 103 s each on 16 vCPUs (AMD EPYC, Intel Xeon).", "searches for saddles and their ends with a learned potential, and not DFT (77 atoms): 20 s on one shared H100.", "rev-vdW-DF2 force constants of an adsorbate by finite differences in our DFT code, 3 runs (77 atoms): 753 to 1,682 s each on 16 vCPUs (Intel Xeon)."]}